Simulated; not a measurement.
{"formula": "Ag2GaAlO4", "space_group": "P-3m1", "property": "elastic stiffness", "method": {"name": "r²SCAN, from the stresses under strains of about 1% with the atoms relaxed, at 0 K", "program": "dft", "known_error": "In our tests of r²SCAN on semiconductors and insulators without moments, the bulk modulus was typically 6% from the measured one (167 crystals), and the shear modulus 4%, mostly too high (57)."}, "notes": ["The constants are the independent ones, in Voigt's notation, with x along a and y in the plane of a and b.", "The first three moduli are a polycrystal's, as Hill's means of Reuss's and Voigt's bounds, and they give the sound speeds and the Debye temperature. The hydrostatic bulk modulus is a single crystal's, in the limit of zero pressure. The minimum conductivity is Cahill's estimate of what vibrations alone would carry in the same solid fully disordered, at high temperature, and isn't the crystal's.", "An elastically stable crystal can still have unstable vibrations.", "The remaining notes are on the crystal's structure and ground state.", "r²SCAN puts Cu's and Ag's filled d levels too high, so such a compound's gap is typically 0.8 to 1.5 eV too narrow, and can close."], "caution": "Some of these results are doubtful; see the notes after them.", "values": {"bulk_modulus_GPa": 167, "shear_modulus_GPa": 54.9, "young_modulus_GPa": 148, "poisson_ratio": 0.35, "elastically_stable": true, "elastic_constants_GPa": {"C11": 285, "C12": 93.8, "C13": 74.9, "C33": 478, "C44": 14.9, "C14": 0.1}, "density_g_per_cm3": 6.8, "hydrostatic_bulk_modulus_GPa": 164, "bulk_modulus_bounds_GPa": [164, 171], "shear_modulus_bounds_GPa": [31.0, 78.7], "universal_anisotropy_index": 7.7, "bulk_over_shear_modulus": 3.05, "young_moduli_along_x_y_z_GPa": [248, 248, 449], "linear_compressibilities_along_x_y_z_per_TPa": [2.37, 2.37, 1.35], "longitudinal_sound_speed_km_per_s": 5.94, "transverse_sound_speed_km_per_s": 2.84, "mean_sound_speed_km_per_s": 3.19, "debye_temperature_K": 421, "minimum_lattice_thermal_conductivity_W_per_m_K": 1.3}, "structure": {"cell": {"a": 2.931, "c": 12.348}, "sites": [["Ag", "2d", "1/3", "2/3", 0.253], ["Ga", "1a", 0, 0, 0], ["Al", "1b", 0, 0, 0.5], ["O", "2d", "1/3", "2/3", 0.0827], ["O", "2d", "1/3", "2/3", 0.4238]], "relaxed_in": "r²SCAN", "starting_structure": "a calculated one from the Open Quantum Materials Database"}, "ground_state": {"method": "r²SCAN", "program": "dft", "energy_above_hull_meV_per_atom": 8, "magnetic_order": "none"}, "notes_on_the_results": {"notes": ["The crystal is so anisotropic that its polycrystal's shear modulus, and what follows from that, is only a rough guide."]}, "run_times": {"this_property": ["r²SCAN relaxation in a fixed cell for the elastic constants, 4 runs (8 atoms, 225 k-points): from 10 s to 25 s (both of those: 4 steps) on 16 vCPUs, summing to 60 s."]}}